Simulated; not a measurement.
{"reaction": "Bi(OtBu)3 + NH3 → Bi(NH2)(OtBu)2 + tBuOH", "what": "Exchange of OtBu in tris(tert-butoxo)bismuth with NH3, in the gas", "ligands": {"OtBu": "tert-butoxo", "NH2": "amido"}, "about": "Each species is calculated as one uncharged molecule in vacuum, in its lowest form found, whatever its form in a real solid, liquid or vapour. Molecules are chosen to fill series, and some have never been made.", "series": ["Exchange of OtBu in M(OtBu)3 with NH3, in the gas", "Exchange of X in BiX3 with NH3, in the gas", "Exchange of OtBu in Bi(OtBu)3 with a co-reactant, in the gas"], "method": {"program": "The DFT code, in Gaussian basis sets, with all electrons and scalar relativity (X2C).", "structures": "Shapes, conformers and spins were searched with the learned potential OrbMol-v2. The lowest few of each spin were then relaxed in PBE0-D3(BJ), which also gave the harmonic vibrations. That used x2c-TZVPPall on C and H, and the energies' basis on other atoms.", "energies": "Single points on those structures, each with a search for lower electronic states, in x2c-TZVPPall (quadruple zeta from K on) with added diffuse functions, and with no counterpoise correction. Open shells are unrestricted, and so is a singlet where that lowers it. Each species has the spin that is lowest in ωB97M-V, which is the main method. ωB97M(2) is a double hybrid.", "thermal_terms": "An ideal gas at 1 bar, of rigid rotors with PBE0-D3(BJ)'s unscaled harmonic vibrations. The entropy of modes under about 100 cm⁻¹ is damped by Grimme's formula. Only one conformer counts, so entropies and free energies of floppy molecules are rough. All the methods share these terms, and the spin–orbit shift.", "charges_and_bond_orders": "Intrinsic charges and spin populations come from the DFT code's own form of intrinsic atomic orbitals, and bond orders are Wiberg–Mayer indices in similar orbitals.", "spin_orbit_coupling": "Its shift is that of self-consistent two-component PBE0, in a triple-zeta basis with spin–orbit core potentials on heavy atoms. A light degenerate radical has its first-order lowering instead, and a free F, Cl or Br atom has its hydride's shift plus that lowering (an atom's from the DFT code's built-in PBE atom)."}, "check_against_measurements": "This reaction counts as unchecked, as the check had too few cases like it. On 30 measured exchange enthalpies (nearly all the mean, per ligand, of replacing all of a centre's halides, methyls or hydrides with HF or water), ωB97M-V is off by a mean of 5 kJ/mol (11%), and passes the marks that were set beforehand.", "check_of_the_search": "Of 139 random reactions that were searched again, with 2.5 times the effort and other random starts, 0 of 263 species and 2 of 32 saddles came out over 4 kJ/mol lower. The largest fall in a barrier was 41 kJ/mol (13%). The reaction enthalpies moved by a mean of 0.1 kJ/mol (0.04%). That leaves out 1 whose repeat hadn't ended.", "products_less_reactants": {"enthalpy_at_298_K_kJ_per_mol": {"ωB97M-V": 36.3, "PBE0-D3(BJ)": 32.4, "r²SCAN-D4": 37.0, "ωB97M(2)": 39.3}, "agreement": "The 4 values agree on its sign. They span 7 kJ/mol, or 19% of ωB97M-V's.", "no_value": {"CCSD(T)": "A run failed, or lacked memory."}, "its_parts_kJ_per_mol": {"ωB97M-V electronic energy": 38.7, "spin–orbit shift": -1.8, "PBE0-D3(BJ) zero-point energy": 2.7, "heating to 298 K": -3.4}, "PBE0-D3(BJ)_entropy_at_298_K_J_per_mol_K": 42, "ωB97M-V_Gibbs_energy_at_1_bar_kJ_per_mol": {"298 K": 24, "500 K": 13, "700 K": 1}, "D3(BJ)_dispersion's_part_of_PBE0's_value_kJ_per_mol": 13.3}, "barrier": {"path": "One step, in the reactant's spin, in which one molecule of the co-reactant binds to the centre, and passes a hydrogen to the leaving ligand's donor atom. No other mechanism was searched, and one may be faster. Any complex of the two reactants isn't calculated here. Where a Lewis acid meets a base such as NH3 or H2O, the barrier from their complex can be higher by 100 kJ/mol or more.", "search": "It's the lowest found in 48 tries with the learned potential OrbMol-v2, refined in PBE0-D3(BJ). Only the potential's own saddle, which lies close by, was followed downhill to both sides.", "check_against_measurements": "This kind of step is unchecked, as the check had no such case. A check on 9 measured activation energies (of β-hydride elimination from alkyls of B, Al and Ga, and of the decay of SiH4, Si2H6 and GeH4) missed its marks, as only 5 gave a saddle in PBE0. With ωB97M-V added for such saddles, 9 of the same cases give one, and ωB97M-V is off by a mean of 10 kJ/mol (6.3%), and most on Si2H6, whose saddle lies under its products. Its changes between like molecules are 83% off, and too few are clear for a verdict.", "from_the_separate_reactants_to_the_saddle_without_tunnelling": {"enthalpy_at_298_K_kJ_per_mol": {"ωB97M-V": 63.6, "PBE0-D3(BJ)": 53.5, "r²SCAN-D4": 51.0, "ωB97M(2)": 67.8}, "agreement": "The 4 values agree on its sign. They span 17 kJ/mol, or 26% of ωB97M-V's.", "its_parts_kJ_per_mol": {"ωB97M-V electronic energy": 68.5, "spin–orbit shift": 0.3, "PBE0-D3(BJ) zero-point energy": 0.4, "heating to 298 K": -5.6}, "PBE0-D3(BJ)_entropy_at_298_K_J_per_mol_K": -169, "ωB97M-V_Gibbs_energy_at_1_bar_kJ_per_mol": {"298 K": 114, "500 K": 148, "700 K": 181}, "D3(BJ)_dispersion's_part_of_PBE0's_value_kJ_per_mol": -15.0}, "saddle_in_PBE0-D3(BJ)": {"imaginary_wavenumber_cm⁻¹": 336, "breaking": [{"bond": "N–H", "length_Å": 1.419, "order": 0.34}, {"bond": "Bi–O", "length_Å": 2.351, "order": 0.36}], "forming": [{"bond": "O–H", "length_Å": 1.091, "order": 0.52}, {"bond": "Bi–N", "length_Å": 2.33, "order": 0.56}], "moving_hydrogen's_intrinsic_charge_e": 0.34, "centre's_intrinsic_charge_e": 1.4, "atoms_Å": "Bi 0.000 0.000 0.000; C -2.804 2.275 1.303; C -2.951 0.908 0.649; C -4.143 0.168 1.243; C -3.130 1.050 -0.856; O -1.824 0.092 0.946; H -1.927 2.787 0.907; H -3.691 2.886 1.122; H -2.682 2.159 2.381; H -5.066 0.730 1.086; H -4.248 -0.815 0.781; H -3.998 0.030 2.316; H -4.036 1.612 -1.094; H -2.286 1.587 -1.292; H -3.212 0.065 -1.322; C 2.195 2.259 -1.298; C 0.801 2.830 -1.035; C -0.018 2.767 -2.324; C 0.920 4.286 -0.597; O 0.141 2.145 0.010; H 2.781 2.233 -0.379; H 2.139 1.240 -1.694; H 2.732 2.859 -2.035; H -0.146 1.732 -2.658; H 0.471 3.314 -3.133; H -1.007 3.200 -2.166; H -0.071 4.686 -0.376; H 1.379 4.898 -1.377; H 1.526 4.366 0.306; C 2.397 0.239 3.968; C 1.725 1.067 2.883; C 0.372 1.579 3.348; C 2.614 2.220 2.462; O 1.557 0.199 1.750; H 1.768 -0.606 4.253; H 2.574 0.848 4.856; H 3.355 -0.146 3.615; H -0.288 0.750 3.609; H -0.098 2.160 2.555; H 0.487 2.216 4.228; H 2.117 2.804 1.689; H 3.564 1.849 2.075; H 2.817 2.872 3.314; N 0.153 -1.727 1.556; H 1.091 -0.757 1.993; H -0.756 -1.809 1.995; H 0.427 -2.635 1.200"}}, "rates": {"method": "Transition-state theory for this one path, with no tunnelling or recrossing, for a free precursor molecule in 100 Pa of the co-reactant. It's capped where the step or its reverse would outrun the collisions of hard spheres 5 Å across. Where the two bind by over about 90 kJ/mol, most of the precursor can be held as their complex, and reacts more slowly than this. It's the forward rate alone, in the high-pressure limit, so a small molecule at a reactor's pressure can be far slower, and a surface far faster. The rates aren't checked against measurements, and an error of 10 kJ/mol changes one 8-fold at 300 °C. The methods share their entropies, whose error can be tenfold too, and isn't in the spread.", "200 °C": {"log10_of_the_rate_per_s": {"ωB97M-V": -5.8, "PBE0-D3(BJ)": -4.7, "r²SCAN-D4": -4.4, "ωB97M(2)": -6.3}, "spread_across_methods_in_powers_of_ten": 1.9, "in_ωB97M-V": {"set_by": "the saddle", "ΔH_kJ_per_mol": 64, "log10_of_the_prefactor_of_exp(−ΔH/RT)_per_s": 1.2}}, "300 °C": {"log10_of_the_rate_per_s": {"ωB97M-V": -4.5, "PBE0-D3(BJ)": -3.6, "r²SCAN-D4": -3.4, "ωB97M(2)": -4.9}, "spread_across_methods_in_powers_of_ten": 1.5, "in_ωB97M-V": {"set_by": "the saddle", "ΔH_kJ_per_mol": 65, "log10_of_the_prefactor_of_exp(−ΔH/RT)_per_s": 1.4}}, "400 °C": {"log10_of_the_rate_per_s": {"ωB97M-V": -3.6, "PBE0-D3(BJ)": -2.8, "r²SCAN-D4": -2.6, "ωB97M(2)": -3.9}, "spread_across_methods_in_powers_of_ten": 1.3, "in_ωB97M-V": {"set_by": "the saddle", "ΔH_kJ_per_mol": 65, "log10_of_the_prefactor_of_exp(−ΔH/RT)_per_s": 1.5}}}, "species": [{"species": "Bi(OtBu)3", "name": "tris(tert-butoxo)bismuth", "formula": "C12H27BiO3", "spin": "singlet", "starts_relaxed": {"by the learned potential": 48, "by DFT, until clearly higher": 2}, "in_PBE0-D3(BJ)": {"bonds_to_the_centre": [{"ligand": "OtBu", "count": 1, "distances_Å": {"Bi–O": 2.053}, "bond_order": 0.74, "relaxed_force_constant_N_per_m": 262, "ligand's_intrinsic_charge_e": -0.47}, {"ligand": "OtBu", "count": 1, "distances_Å": {"Bi–O": 2.075}, "bond_order": 0.69, "relaxed_force_constant_N_per_m": 238, "ligand's_intrinsic_charge_e": -0.49}, {"ligand": "OtBu", "count": 1, "distances_Å": {"Bi–O": 2.039}, "bond_order": 0.78, "relaxed_force_constant_N_per_m": 268, "ligand's_intrinsic_charge_e": -0.47}], "angles_degrees": {"O–Bi–O": [93, 97, 100]}, "centre's_charge_e": {"intrinsic": 1.43, "Bader": 1.8}, "dipole_moment_D": 2.48, "highest_filled_level_eV": -7.02, "orbital_gap_eV": 6.4, "zero_point_energy_kJ_per_mol": 986.2, "entropy_at_298_K_J_per_mol_K": 650, "strongest_harmonic_infrared_bands_[cm⁻¹,km/mol]": [[968, 444], [1212, 425], [1386, 119], [3047, 106], [3132, 226]], "atoms_Å": "Bi 0.000 0.000 0.000; C -3.785 0.746 1.846; C -2.668 1.271 0.956; C -3.044 1.092 -0.511; C -2.394 2.740 1.251; O -1.513 0.509 1.291; H -3.497 0.836 2.894; H -4.707 1.310 1.690; H -3.978 -0.307 1.633; H -3.970 1.620 -0.744; H -2.266 1.500 -1.162; H -3.196 0.034 -0.742; H -3.276 3.351 1.045; H -2.129 2.863 2.303; H -1.563 3.095 0.641; C 0.589 2.071 -2.912; C 1.229 2.369 -1.561; C 1.424 3.870 -1.395; C 2.572 1.657 -1.443; O 0.351 1.978 -0.518; H 0.438 0.994 -3.042; H -0.382 2.564 -2.984; H 1.215 2.417 -3.737; H 0.461 4.380 -1.450; H 2.077 4.271 -2.173; H 1.867 4.082 -0.421; H 2.996 1.806 -0.450; H 3.279 2.028 -2.187; H 2.467 0.579 -1.606; C 3.073 0.066 3.075; C 1.628 0.361 2.698; C 0.677 -0.285 3.697; C 1.398 1.864 2.640; O 1.445 -0.243 1.418; H 3.246 -1.011 3.089; H 3.305 0.470 4.063; H 3.751 0.515 2.348; H 0.837 -1.365 3.719; H -0.357 -0.089 3.412; H 0.845 0.108 4.702; H 0.369 2.089 2.362; H 2.059 2.325 1.905; H 1.597 2.314 3.616"}}, {"species": "NH3", "name": "ammonia", "formula": "H3N", "smiles": "N", "spin": "singlet"}, {"species": "Bi(NH2)(OtBu)2", "name": "amidobis(tert-butoxo)bismuth", "formula": "C8H20BiNO2", "spin": "singlet", "starts_relaxed": {"by the learned potential": 40, "by DFT, until clearly higher": 3}, "in_PBE0-D3(BJ)": {"bonds_to_the_centre": [{"ligand": "NH2", "count": 1, "distances_Å": {"Bi–N": 2.118}, "bond_order": 0.89, "relaxed_force_constant_N_per_m": 226, "ligand's_intrinsic_charge_e": -0.37}, {"ligand": "OtBu", "count": 1, "distances_Å": {"Bi–O": 2.072}, "bond_order": 0.72, "relaxed_force_constant_N_per_m": 246, "ligand's_intrinsic_charge_e": -0.48}, {"ligand": "OtBu", "count": 1, "distances_Å": {"Bi–O": 2.062}, "bond_order": 0.73, "relaxed_force_constant_N_per_m": 249, "ligand's_intrinsic_charge_e": -0.5}], "angles_degrees": {"N–Bi–O": [88, 102], "O–Bi–O": [99]}, "centre's_charge_e": {"intrinsic": 1.34, "Bader": 1.69}, "dipole_moment_D": 1.4, "highest_filled_level_eV": -6.99, "orbital_gap_eV": 6.27, "zero_point_energy_kJ_per_mol": 723.2, "entropy_at_298_K_J_per_mol_K": 561, "strongest_harmonic_infrared_bands_[cm⁻¹,km/mol]": [[526, 134], [974, 297], [1214, 215], [1225, 95], [3131, 112]], "atoms_Å": "Bi 0.000 0.000 0.000; N -2.055 0.320 -0.397; H -2.629 0.214 0.433; H -2.368 -0.368 -1.074; C 0.963 -1.965 -3.766; C 1.177 -0.891 -2.708; C 1.092 0.493 -3.339; C 2.534 -1.086 -2.040; O 0.120 -1.062 -1.775; H 1.725 -1.905 -4.545; H -0.019 -1.843 -4.226; H 1.006 -2.954 -3.309; H 1.845 0.624 -4.118; H 1.256 1.274 -2.589; H 0.105 0.645 -3.777; H 3.343 -1.027 -2.771; H 2.720 -0.311 -1.289; H 2.582 -2.058 -1.548; C -1.719 -3.078 0.362; C -0.428 -2.941 1.158; C 0.697 -3.691 0.454; C -0.622 -3.485 2.567; O -0.055 -1.580 1.323; H -1.583 -2.712 -0.657; H -2.524 -2.516 0.839; H -2.022 -4.126 0.306; H 0.481 -4.761 0.402; H 0.817 -3.314 -0.562; H 1.634 -3.553 0.997; H 0.297 -3.367 3.143; H -0.886 -4.545 2.543; H -1.418 -2.938 3.075"}}, {"species": "tBuOH", "name": "tert-butanol", "formula": "C4H10O", "smiles": "CC(C)(C)O", "spin": "singlet"}], "run_times": ["search over shapes, conformers and spins, with the learned potential OrbMol-v2, 4 runs (4 to 43 atoms): 11 to 758 s each on 4 vCPUs (AMD EPYC).", "PBE0-D3(BJ) relaxations and vibrations, in the DFT code, 2 runs (32 to 43 atoms): 583 to 931 s each on 16 vCPUs (AMD EPYC).", "single points in four functionals, with PBE0's charges and bond orders, in the DFT code, 2 runs (32 to 43 atoms): 188 to 402 s each on 16 vCPUs (AMD EPYC).", "PBE0-D3(BJ) relaxations and vibrations, in the DFT code, 2 runs (4 to 15 atoms): 7 to 30 s each on 4 vCPUs (AMD EPYC).", "single points in four functionals, with PBE0's charges and bond orders, in the DFT code, 2 runs (4 to 15 atoms): 15 to 38 s each on 4 vCPUs (AMD EPYC).", "PBE0 single points without and with spin–orbit coupling, in the DFT code, 3 runs (32 to 47 atoms): 25 to 59 s each on 16 vCPUs (AMD EPYC).", "CCSD(T), not tried on CPUs once it had given no value on a GPU: 2 s on 4 vCPUs (AMD EPYC).", "PBE0 single points without and with spin–orbit coupling, in the DFT code, 2 runs (4 to 15 atoms): 3 to 5 s each on 4 vCPUs (AMD EPYC).", "CCSD(T) in a triple-zeta basis, and MP2 in a quadruple-zeta one, in the DFT code (4 atoms): 3 s on 4 vCPUs (AMD EPYC).", "CCSD(T) in a triple-zeta basis, and MP2 in a quadruple-zeta one, in the DFT code (32 atoms): 56 s on one H200.", "CCSD(T) in a triple-zeta basis, and MP2 in a quadruple-zeta one, in the DFT code (15 atoms): 28 s on 16 vCPUs (AMD EPYC).", "search for the saddle point, with the learned potential OrbMol-v2 (47 atoms): 3,449 s on 4 vCPUs (AMD EPYC).", "PBE0-D3(BJ) saddle search and vibrations, in the DFT code (47 atoms): 555 s on 32 vCPUs (AMD EPYC).", "single points in four functionals, with PBE0's charges and bond orders, in the DFT code (47 atoms): 304 s on 32 vCPUs (AMD EPYC)."]}